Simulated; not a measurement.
{"formula": "La2PdPt3Ge4", "space_group": "P-4m2", "property": "Bader charges", "method": {"name": "r²SCAN, with Bader's analysis of the density", "program": "our DFT code", "known_error": "In our tests on over 100 crystals, our DFT code's and VASP's mean charges of an element differed by 0.01 e in the median, and by about 0.3 e at most, in perchlorates, where our DFT code's match a calculation with all the electrons."}, "notes": ["Sites are numbered by element in the order of the structure's list, and are given only where an element's atoms differ by 0.05 e or more.", "A Bader charge is not an oxidation state: in a salt it's usually smaller, and in an alloy it also counts how the atoms share the space.", "Our own script averages the atoms' charges, and gives any maximum of the density on a bond between two like atoms of a non-metal or metalloid to those atoms.", "Electrons between the atoms, as in an electride, count as an atom's unless the density has a maximum there.", "The values leave out spin–orbit coupling."], "structure": {"cell": {"a": 4.417, "c": 9.971}, "sites": [["La", "2g", 0, 0.5, 0.2548], ["Pd", "1a", 0, 0, 0], ["Pt", "1b", 0.5, 0.5, 0], ["Pt", "2g", 0, 0.5, 0.6211], ["Ge", "1c", 0.5, 0.5, 0.5], ["Ge", "1d", 0, 0, 0.5], ["Ge", "2g", 0, 0.5, 0.8719]], "relaxed_in": "r²SCAN", "starting_structure": "a calculated one from the Alexandria database"}, "values": {"mean_charges_e": {"La": 1.65, "Pd": -0.54, "Pt": -1.19, "Ge": 0.21}, "charges_of_unlike_sites_e": {"Pt1": -1.01, "Pt2": -1.29, "Ge1": 0.27, "Ge2": 0.28, "Ge3": 0.14}, "mean_basin_volumes_Å3": {"La": 21.1, "Pd": 19.3, "Pt": 23.1, "Ge": 15.9}}, "ground_state": {"method": "r²SCAN", "program": "our DFT code", "energy_above_hull_meV_per_atom": 0, "magnetic_order": "none"}, "run_times": {"this_property": ["Our DFT code, r²SCAN single point with Bader charges (10 atoms, 486 k-points): 59 s on 4 vCPUs (AMD EPYC)."]}}